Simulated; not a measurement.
{"formula": "Na2Pd(SO4)2", "space_group": "P-1", "property": "spin–orbit splittings at the band edges", "method": {"name": "r²SCAN with spin–orbit coupling", "program": "dft", "known_error": "In our tests on 11 semiconductors with no atom heavier than tellurium, r²SCAN's split-off energies were typically 5% under the measured ones (in Carrier and Wei, arXiv:cond-mat/0403409), while its gaps are usually too narrow, and its spin splittings have had only one test against measurement (Sakano et al., arXiv:1205.3005)."}, "notes": ["The bands, and so the gap, were made self-consistent with spin–orbit coupling, with no atom moved.", "The crystal has an inversion, which with time reversal keeps every level twofold, so no band's spins are split.", "Coordinates of k are in the reciprocal axes of the conventional cell.", "The remaining notes are on the crystal's structure and ground state.", "In our tests on compounds of Rh, Ir, Pd, Pt or Au with oxygen or a halogen, the gap in r²SCAN was typically 30 to 50% narrower than HSE06's, which may itself be too wide."], "structure": {"cell": {"a": 4.789, "b": 5.903, "c": 6.875, "alpha": 75.34, "beta": 87.02, "gamma": 70.38}, "sites": [["Na", "2i", 0.3148, 0.2783, 0.3081], ["Pd", "1a", 0, 0, 0], ["S", "2i", 0.3796, 0.3114, 0.7843], ["O", "2i", 0.216, 0.5691, 0.6863], ["O", "2i", 0.2417, 0.2267, 0.9809], ["O", "2i", 0.3189, 0.6918, 0.1553], ["O", "2i", 0.4059, 0.1416, 0.6578]], "relaxed_in": "r²SCAN", "starting_structure": "a calculated one from the Open Quantum Materials Database"}, "values": {"r²SCAN_gap_without_the_coupling_eV": 2.11, "r²SCAN_gap_with_the_coupling_eV": 2.08, "valence_top_at": "zone-boundary point k = (0.5, 0.5, 0)", "conduction_bottom_at": "near k = (0.42, 0.54, 0)", "valence_spin_splitting_meV": 0, "valence_spin_splitting_coefficient_α_eV_Å": 0, "conduction_spin_splitting_meV": 0, "conduction_spin_splitting_coefficient_α_eV_Å": 0}, "ground_state": {"method": "r²SCAN", "program": "dft", "energy_above_hull_meV_per_atom": 0, "magnetic_order": "none"}, "notes_on_the_results": {"notes": ["Without the coupling, neither edge is a threefold level that lies clear of the other bands, so no split-off energy is given."]}, "run_times": {"this_property": ["r²SCAN+SOC single point with band energies (13 atoms, 60 k-points, with a search for the band edges over many further k-points): 11 s on 16 vCPUs (Intel Xeon)."]}}